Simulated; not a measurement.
{"formula": "Ba3Pt2O9", "space_group": "R-3c", "property": "electric field gradients and quadrupole couplings", "method": {"name": "r²SCAN", "program": "dft", "known_error": "In our tests on 74 crystals, none a known magnet or with a U, 83 quadrupole couplings lay typically 10% from the measured ones, but small ones can be far off, and in four salts with nearly degenerate d orbitals Fe's Mössbauer splittings were mostly 1.6 to 3 times too large."}, "notes": ["The gradients are for atoms at rest. Vzz is the tensor's principal value of largest size. A coupling is the size of eQVzz/h, for the isotope's tabulated quadrupole moment Q (Stone, IAEA, INDC(NDS)-0833, 2021). A site's number counts its element's sites in the structure's order.", "Spin–orbit coupling is left out, which can move the gradients at and beside Pt. In our tests it moved some heavy elements' by next to nothing, and Bi's in Bi₂Se₃ by over half.", "The gradients are those of the magnetic state, whose order, uneven filling of the orbitals or slight distortion can give a site a gradient or an asymmetry that the structure's symmetry forbids. Where it makes a site's atoms differ, the largest is given. An NQR line leaves out the hyperfine field of that order, which would split it.", "The remaining notes are on the crystal's structure and ground state.", "Without a U, r²SCAN can turn an insulating oxide or halide with moments into a metal.", "The magnetic orders were compared without spin–orbit coupling, which is strong on Pt, and can change which is lowest.", "r²SCAN can give a metal moments that are too large, or that the real one lacks, and can choose the wrong order."], "caution": "Some of these results are doubtful; see the notes after them.", "structure": {"cell": {"a": 10.061, "c": 13.856}, "sites": [["Ba", "18e", 0.3379, 0, 0.25], ["Pt", "12c", 0, 0, 0.1506], ["O", "18e", 0.8494, 0, 0.25], ["O", "36f", 0.0019, 0.1648, 0.4173]], "relaxed_in": "r²SCAN", "starting_structure": "a calculated one from the Alexandria database"}, "values": {"sites": {"Ba": {"Vzz_1e21_V_per_m2": 3.45, "asymmetry": 0.73, "isotope": "137Ba", "quadrupole_coupling_size_MHz": 19.7, "highest_NQR_line_MHz": 10.7}, "Pt": {"Vzz_1e21_V_per_m2": null}, "O1": {"Vzz_1e21_V_per_m2": -10.9, "asymmetry": 0.2, "Vzz_axis": "at right angles to c", "isotope": "17O", "quadrupole_coupling_size_MHz": 6.74, "highest_NQR_line_MHz": 2.0}, "O2": {"Vzz_1e21_V_per_m2": 10.1, "asymmetry": 0.15, "Vzz_axis": "towards a neighbouring Pt", "isotope": "17O", "quadrupole_coupling_size_MHz": 6.27, "highest_NQR_line_MHz": 1.87}}}, "ground_state": {"method": "r²SCAN", "program": "dft", "energy_above_hull_meV_per_atom": 68, "magnetic_order": "ferromagnetic"}, "notes_on_the_results": {"notes": ["In 10²¹ V/m², Vzz comes out as −9.09 (asymmetry 0.00) at Pt. That isn't given as a value, since it's what is left of large parts that cancel, on which our codes have disagreed.", "By Löwdin's projections, O1's p orbital along the axis of Vzz holds 1.79 electrons, and the two across it 1.56 each on average; O2's p orbital along the axis of Vzz holds 1.44 electrons, and the two across it 1.66 each on average. These counts move charge from anions to cations, so they compare only between sites with like neighbours, and to about 0.03 electron. In our tests such counts followed large changes of a gradient, but not always those of about 10%.", "At Ba, a coarser mesh of k-points may change the gradient by up to a quarter, or by 0.04 × 10²¹ V/m² where it is small.", "The remaining notes are on the crystal's structure and ground state.", "Spin–orbit coupling takes the ground state's density of states at the Fermi level from 0.29 to 0.46 per eV per atom.", "By the formula's charges, its Pt has four 5d electrons, and in an octahedron spin–orbit coupling usually leaves such an ion with no moment (J = 0). So the real crystal may well have no moments on Pt, and no order of them. In our tests K₂OsBr₆ and Ba₂YIrO₆ kept their moments even with the coupling, though both are really non-magnetic (Warzanowski et al., doi:10.1103/PhysRevB.108.125120, 2023; and Hammerath et al., arXiv:1707.06027, 2017)."]}, "run_times": {"this_property": ["r²SCAN single point with electric field gradients, 2 runs (28 atoms, spin-polarised): 29 s (256 k-points) and 29 s (128 k-points) on 16 vCPUs (AMD EPYC).", "r²SCAN single point (28 atoms, 256 k-points, spin-polarised): 58 s on 16 vCPUs (AMD EPYC).", "Together these used 31 vCPU-minutes."]}}